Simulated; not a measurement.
{"formula": "Cu2CdSnSe2S2", "space_group": "C2", "property": "point defect", "of": {"defect": "N on Se's site"}, "method": {"name": "HSE06 supercell at one k-point, with the atoms held where r²SCAN left them after a search in PBEsol, and corrected for its size", "program": "VASP 6.6.1, with our DFT code for the band gap and the permittivities, our DFT code for the step to the valence-band top, and pydefect 0.10.1 for the correction", "known_error": "Only two deep acceptors' levels were checked, which were 0.06 and 0.13 eV deeper than measured. Any check of this hybrid's levels against measurement, here or in the notes, used r²SCAN's step from the supercell's highest filled level to the valence-band top. None was repeated with the hybrid's own step, which is used here. That step is calculated in our DFT code, and is taken to be the same in VASP."}, "notes": ["Charges from +1 to −1 were calculated, in a supercell of 48 atoms whose images lie 10.6 Å apart. There, at one mean-value k-point, away from Γ, VASP relaxed eight defect structures with PBEsol, and then, with r²SCAN, the best at each charge that the defect held. A relaxation stops, often at its first step in the second functional, once it is predicted to gain under 4 meV more in the first or 8 meV in the second, and that gain is counted. One that runs out of steps may have up to 50 meV left. The size correction (after Kumagai and Oba) uses a static permittivity of 12.2 to 12.8 by axis, from our DFT code's perturbation theory with r²SCAN. That functional gives this crystal a direct gap of only 0.12 eV, so the permittivity is a rough one, from a coarse k-mesh that avoids the points of high symmetry.", "Only the nearest neighbours are listed, so longer bonds may be left out.", "The remaining notes are on the crystal's structure and ground state.", "r²SCAN puts Cu's and Ag's filled d levels too high, so such a compound's gap is typically 0.6 to 1.1 eV too narrow, and can close."], "caution": "Some of these results are doubtful; see the notes after them.", "values": {"host_band_gap_eV": 0.86, "stable_charges": [0, -1], "transition_levels": [{"charges": "0/-1", "above_valence_band_eV": null, "below_conduction_band_eV": null}]}, "structure": {"cell": {"a": 12.514, "b": 5.706, "c": 5.722, "beta": 116.73}, "sites": [["Cu", "4c", 0.2497, 0, 0.7203], ["Cd", "2a", 0, 0.992, 0], ["Sn", "2b", 0, 0.5105, 0.5], ["Se", "4c", 0.143, 0.2598, 0.8858], ["S", "4c", 0.1374, 0.7453, 0.3945]], "relaxed_in": "r²SCAN", "starting_structure": "a calculated one from the Open Quantum Materials Database"}, "ground_state": {"method": "r²SCAN", "program": "our DFT code", "energy_above_hull_meV_per_atom": 16, "magnetic_order": "none"}, "notes_on_the_results": {"notes": ["VASP then ran HSE06 on two of the defect's structures and on the perfect cell, with the atoms held. Those are the states that were stable in r²SCAN or might become so, and the hybrid hasn't tested any other charge. The valence-band top is the perfect cell's highest level, moved by HSE06's own step from its k-point to the true top, and the gap of 0.9 eV is HSE06's by our DFT code. These values leave out spin–orbit coupling, which hardly changes the ground state's gap. The step from the perfect cell's highest filled level to the valence-band top is 0.17 eV, by two HSE06 runs in our DFT code on r²SCAN's structures: the perfect supercell at its one k-point, and the crystal's own cell on a k-mesh. Having only one k-point shifts that level, usually downwards through the exact exchange, and counting the step from it cancels that error.", "A carrier is widely spread in the hybrid. In so small a cell its exchange with itself and the size correction then make its level too deep, so that isn't settled. In our tests such acceptors came out 0.15 to 0.35 eV deeper than measured.", "As the Fermi level rises through the gap, the defect's charge goes from 0 to −1. (0/−1) isn't settled, and came out 0.23 eV above the valence-band top and 0.63 eV below the conduction-band bottom. No positive state was found to be stable in the gap.", "Counting from the valence-band top, the study from r²SCAN's energies, in the same gap, has (0/−1) at 0.06 eV.", "At a charge of −1, it has 2 Cu at 1.97 Å, 1 Sn at 2.05 Å and 1 Cd at 2.23 Å, where Se had 2 Cu at 2.45 Å, 1 Sn at 2.56 Å and 1 Cd at 2.65 Å. At a charge of 0, with one unpaired electron and 53% of the atoms' spin on two Cu and one N, it has 2 Cu at 1.96 Å, 1 Sn at 2.06 Å and 1 Cd at 2.24 Å, where Se had 2 Cu at 2.45 Å, 1 Sn at 2.56 Å and 1 Cd at 2.65 Å.", "At a charge of 0 a carrier has a wide orbital, which in so small a cell gains up to 0.12 eV too much by exchange with itself, so it may be bound that much less."]}, "run_times": {"this_property": ["Our DFT code, r²SCAN single point (8 atoms, 48 k-points): 10 s on 4 vCPUs (AMD EPYC).", "Our DFT code, HSE06 single point with band energies, 2 runs (8 atoms, 75 k-points): 2.0 min (bands at 1 k-point) and 2.0 min (bands at 5 k-points) on 16 vCPUs (AMD EPYC).", "Our DFT code, HSE06 single point (8 atoms, 75 k-points): 82 s on 16 vCPUs (AMD EPYC).", "Our DFT code, r²SCAN single point with band energies (8 atoms, 5×5×5 k-mesh, bands at 4 k-points): 16 s on 4 vCPUs (AMD EPYC).", "Our DFT code, r²SCAN DFPT permittivity and Born charges with their ground state (8 atoms, 48 k-points): 2.9 min on 16 vCPUs (AMD EPYC).", "Our DFT code, r²SCAN DFPT Γ-point phonons with their ground state (8 atoms, 48 k-points): 16 min on 16 vCPUs (AMD EPYC).", "pydefect, finite-size charge corrections, 8 runs: 2 to 3 s each on 4 vCPUs (AMD EPYC), summing to 18 s.", "Our DFT code, HSE06 single point of the perfect supercell for the step to the valence-band top (48 atoms, 1 k-point): 24 s on 16 vCPUs (Intel Xeon).", "Our DFT code, HSE06 single point with band edges for the step to the valence-band top (8 atoms, 125 k-points): 26 s on 16 vCPUs (Intel Xeon).", "Its runs, timed or not, include those on the perfect crystal, and the semilocal search for the defect's structures."]}}